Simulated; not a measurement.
{"formula": "CuInHfS4", "space_group": "Imma", "property": "Bader charges", "method": {"name": "r²SCAN, with Bader's analysis of the density", "program": "our DFT code", "known_error": "In our tests on over 100 crystals, our DFT code's and VASP's mean charges of an element differed by 0.01 e in the median, and by about 0.3 e at most, in perchlorates, where our DFT code's match a calculation with all the electrons."}, "notes": ["Sites are numbered by element in the order of the structure's list, and are given only where an element's atoms differ by 0.05 e or more.", "A Bader charge is not an oxidation state: in a salt it's usually smaller, and in an alloy it also counts how the atoms share the space.", "Our own script averages the atoms' charges, and gives any maximum of the density on a bond between two like atoms of a non-metal or metalloid to those atoms.", "The values leave out spin–orbit coupling.", "The remaining notes are on the crystal's structure and ground state.", "r²SCAN puts Cu's and Ag's filled d levels too high, so such a compound's gap is typically 0.6 to 1.1 eV too narrow, and can close."], "values": {"mean_charges_e": {"Cu": 0.61, "In": 1.44, "Hf": 2.25, "S": -1.08}, "charges_of_unlike_sites_e": {"S1": -1.13, "S2": -1.02}, "mean_basin_volumes_Å3": {"Cu": 14.6, "In": 14.8, "Hf": 12.3, "S": 25.6}}, "structure": {"cell": {"a": 7.321, "b": 7.398, "c": 10.643}, "sites": [["Cu", "4e", 0, 0.25, 0.6203], ["In", "4a", 0, 0, 0], ["Hf", "4c", 0.25, 0.25, 0.25], ["S", "8h", 0, 0.0093, 0.2546], ["S", "8i", 0.2469, 0.25, 0.0085]], "relaxed_in": "r²SCAN", "starting_structure": "a calculated one from the Alexandria database"}, "ground_state": {"method": "r²SCAN", "program": "our DFT code", "energy_above_hull_meV_per_atom": 26, "magnetic_order": "none"}, "run_times": {"this_property": ["Our DFT code, r²SCAN single point with Bader charges (14 atoms, 5×5×5 k-mesh): 32 s on 4 vCPUs (AMD EPYC)."]}}